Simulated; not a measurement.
{"formula": "TiGaSb", "space_group": "P4/nmm", "property": "plasma frequency and Fermi velocity", "method": {"name": "r²SCAN", "program": "The DFT code and BoltzTraP2 26.3.1", "known_error": "In our tests on 28 metals, its plasma frequencies missed the measured ones by 13% in the median and were mostly too high, most of all in the magnets Fe and FeSn, at 1.7 and 2.6 times the measured."}, "notes": ["BoltzTraP2 interpolated the bands from 1092 irreducible k-points. The sums over the Fermi surface are at 300 K, without spin–orbit coupling. The plasma frequency is Drude's, unscreened. All electrons are taken to have one mean free path λ, which isn't calculated. Correlations that make electrons heavier are left out.", "These are the figures of the magnetic order that is given, and can change much with that order."], "caution": "The crystal's structure or ground state is in some doubt; see the notes after the results.", "values": {"plasma_frequency_eV": 4.28, "rms_fermi_velocity_1e5_m_per_s": 4.37, "resistivity_times_mean_free_path_1e-16_ohm_m2": 12.8, "lowest_plasma_frequency_eV": 2.77, "highest_plasma_frequency_eV": 4.86, "resistivity_times_mean_free_path_along_best_axis_1e-16_ohm_m2": 10.3, "resistivity_times_mean_free_path_along_worst_axis_1e-16_ohm_m2": 24.4, "spin_polarisation_of_current_percent": -8}, "structure": {"origin_choice": 2, "cell": {"a": 3.773, "c": 8.12}, "sites": [["Ti", "2c", 0.25, 0.25, 0.2627], ["Ga", "2a", 0.75, 0.25, 0], ["Sb", "2c", 0.25, 0.25, 0.6366]], "relaxed_in": "r²SCAN", "starting_structure": "a calculated one from the Alexandria database"}, "ground_state": {"method": "r²SCAN", "program": "dft", "energy_above_hull_meV_per_atom": 127, "magnetic_order": "ferromagnetic", "kind_of_order_is_decided_in_this_method": false}, "notes_on_the_results": {"notes": ["The plasma frequency is 4.86 eV in the ab plane and 2.77 along c, with a root mean square of 4.28.", "The resistivity times λ is 10.3 × 10⁻¹⁶ Ω m² in the ab plane and 24.4 along c, with a harmonic mean of 12.8.", "The mean plasma frequency is 2.90 eV for the majority spin and 3.14 eV for the minority spin, which add in squares. In these sums the two spins have 0.34 and 0.36 states per eV and atom, with root-mean-square velocities of 4.25 and 4.48 × 10⁵ m/s. With one relaxation time, the current's spin polarisation is 8%, in favour of the minority spin.", "The remaining notes are on the crystal's structure and ground state.", "The magnetic order is undecided, since the lowest states are too close to rank with confidence. DFT often gives a metal weak moments that the real one lacks, so this one's may not be real."]}, "run_times": {"this_property": ["r²SCAN single point with band energies (6 atoms, 768 k-points, bands at 72 k-points, spin-polarised): 24 s on 4 vCPUs (Intel Xeon).", "r²SCAN single point with band energies, 6 runs (6 atoms, 768 k-points, spin-polarised): from 13 s (bands at 175 k-points) to 40 s (bands at 1,092 k-points) on 16 vCPUs (Intel Xeon), summing to 2.2 min.", "BoltzTraP2, band interpolation and Boltzmann transport, 4 runs (6 atoms, 10 bands): from 6 s (72 irreducible k-points) to 13 s (1,092 irreducible k-points) on 4 vCPUs (AMD EPYC), summing to 33 s.", "Together these used 40 vCPU-minutes."]}}